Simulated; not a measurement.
{"formula": "C13H6O4S5", "space_group": "Cm", "property": "electric field gradients and quadrupole couplings", "method": {"name": "r²SCAN+rVV10", "program": "dft", "known_error": "In our tests on 74 crystals, 83 quadrupole couplings of various elements lay typically 10% from the measured ones, and within 25% four times in five, though small ones can be far off."}, "notes": ["The gradients are for atoms at rest. Vzz is the tensor's principal value of largest size. A coupling is the size of eQVzz/h, for the isotope's tabulated quadrupole moment Q (Stone, IAEA, INDC(NDS)-0833, 2021). A site's number counts its element's sites in the structure's order.", "Our tests had no ²H. Where water or a CH₃, NH₃ or NH₄ group turns, a measured coupling is an average, and can be far smaller.", "The remaining notes are on the crystal's structure and ground state.", "In a crystal of molecules, the gap in r²SCAN+rVV10 was typically 35 to 45% narrower than by G₀W₀ in our tests."], "caution": "Some of these results are doubtful; see the notes after them.", "values": {"sites": {"C1": {"Vzz_1e21_V_per_m2": -1.97, "asymmetry": 0.6}, "C2": {"Vzz_1e21_V_per_m2": 3.45, "asymmetry": 0.44}, "C3": {"Vzz_1e21_V_per_m2": 3.06, "asymmetry": 0.7}, "C4": {"Vzz_1e21_V_per_m2": 1.52, "asymmetry": 0.27}, "C5": {"Vzz_1e21_V_per_m2": 1.91, "asymmetry": 0.31}, "C6": {"Vzz_1e21_V_per_m2": 3.09, "asymmetry": 0.28}, "C7": {"Vzz_1e21_V_per_m2": -3.98, "asymmetry": 0.38}, "H1": {"Vzz_1e21_V_per_m2": 3.0, "asymmetry": 0.05, "isotope": "2H", "quadrupole_coupling_size_MHz": 0.207, "highest_NQR_line_MHz": 0.158}, "H2": {"Vzz_1e21_V_per_m2": 2.78, "asymmetry": 0.06, "isotope": "2H", "quadrupole_coupling_size_MHz": 0.192, "highest_NQR_line_MHz": 0.147}, "H3": {"Vzz_1e21_V_per_m2": 2.8, "asymmetry": 0.1, "isotope": "2H", "quadrupole_coupling_size_MHz": 0.194, "highest_NQR_line_MHz": 0.15}, "O1": {"Vzz_1e21_V_per_m2": 13.5, "asymmetry": 0.08, "Vzz_axis": "at 38° to its shortest bond (to C)", "isotope": "17O", "quadrupole_coupling_size_MHz": 8.38, "highest_NQR_line_MHz": 2.51}, "O2": {"Vzz_1e21_V_per_m2": -13.6, "asymmetry": 0.1, "Vzz_axis": "at 87° to its shortest bond (to C)", "isotope": "17O", "quadrupole_coupling_size_MHz": 8.43, "highest_NQR_line_MHz": 2.52}, "S1": {"Vzz_1e21_V_per_m2": 18.4, "asymmetry": 0.99, "isotope": "33S", "quadrupole_coupling_size_MHz": 30.8, "highest_NQR_line_MHz": 17.8}, "S2": {"Vzz_1e21_V_per_m2": -19.9, "asymmetry": 0.96, "isotope": "33S", "quadrupole_coupling_size_MHz": 33.5, "highest_NQR_line_MHz": 19.1}, "S3": {"Vzz_1e21_V_per_m2": 18.4, "asymmetry": 0.69, "isotope": "33S", "quadrupole_coupling_size_MHz": 30.8, "highest_NQR_line_MHz": 16.6}}}, "structure": {"cell": {"a": 7.026, "b": 24.541, "c": 4.756, "beta": 118.02}, "sites": [["C", "2a", 0, 0, 0], ["C", "4b", 0.0096, 0.3425, 0.8333], ["C", "4b", 0.1401, 0.373, 0.1187], ["C", "4b", 0.2114, 0.4721, 0.4319], ["C", "4b", 0.2728, 0.1913, 0.3628], ["C", "4b", 0.3258, 0.1447, 0.5588], ["C", "4b", 0.4261, 0.2295, 0.5298], ["H", "4b", 0.1374, 0.1964, 0.129], ["H", "4b", 0.2416, 0.1061, 0.504], ["H", "4b", 0.4485, 0.2712, 0.479], ["O", "4b", 0.072, 0.2903, 0.8159], ["O", "4b", 0.3115, 0.3583, 0.3367], ["S", "2a", 0.1887, 0, 0.3759], ["S", "4b", 0.0092, 0.4363, 0.1177], ["S", "4b", 0.3987, 0.4411, 0.7824]], "relaxed_in": "r²SCAN+rVV10", "starting_structure": "a measured one from the Crystallography Open Database"}, "ground_state": {"method": "r²SCAN+rVV10", "program": "dft", "energy_above_hull_meV_per_atom": 331, "magnetic_order": "none"}, "notes_on_the_results": {"notes": ["By Löwdin's projections, O1's p orbital along the axis of Vzz holds 1.28 electrons, and the two across it 1.66 each on average; O2's p orbital along the axis of Vzz holds 1.77 electrons, and the two across it 1.47 each on average. These counts move charge from anions to cations, so they compare only between sites with like neighbours, and to about 0.03 electron. In our tests such counts followed large changes of a gradient, but not always those of about 10%.", "Where the asymmetry is near 1, Vzz's sign and axis say little.", "The remaining notes are on the crystal's structure and ground state.", "Its volume ends 6% smaller than in the measured structure from which it began. The calculation leaves out thermal and zero-point expansion."]}, "run_times": {"this_property": ["r²SCAN+rVV10 single point with electric field gradients (28 atoms, 120 k-points): 20 s on 16 vCPUs (AMD EPYC).", "r²SCAN+rVV10 single point (28 atoms, 120 k-points): 27 s on 16 vCPUs (AMD EPYC).", "Together these used 13 vCPU-minutes."]}}